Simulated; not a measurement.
{"formula": "Ba8RhAu4", "space_group": "R-3m", "property": "plasma frequency and Fermi velocity", "method": {"name": "r²SCAN", "program": "The DFT code and BoltzTraP2 26.3.1", "known_error": "In our tests on 28 metals, its plasma frequencies missed the measured ones by 13% in the median and were mostly too high, most of all in the magnets Fe and FeSn, at 1.7 and 2.6 times the measured."}, "notes": ["BoltzTraP2 interpolated the bands from 6644 irreducible k-points. The sums over the Fermi surface are at 300 K, without spin–orbit coupling. The plasma frequency is Drude's, unscreened. All electrons are taken to have one mean free path λ, which isn't calculated. Correlations that make electrons heavier are left out.", "These are the figures of the magnetic order that is given, and can change much with that order."], "caution": "The crystal's structure or ground state is in some doubt; see the notes after the results.", "structure": {"cell": {"a": 9.331, "c": 22.483}, "sites": [["Ba", "6c", 0, 0, 0.2469], ["Ba", "18h", 0.1579, 0.8421, 0.081], ["Rh", "3a", 0, 0, 0], ["Au", "3b", 0, 0, 0.5], ["Au", "9d", 0.5, 0, 0.5]], "relaxed_in": "r²SCAN", "starting_structure": "a calculated one from the Alexandria database"}, "values": {"plasma_frequency_eV": 2.11, "rms_fermi_velocity_1e5_m_per_s": 3.23, "resistivity_times_mean_free_path_1e-16_ohm_m2": 39.4, "lowest_plasma_frequency_eV": 1.95, "highest_plasma_frequency_eV": 2.4, "resistivity_times_mean_free_path_along_best_axis_1e-16_ohm_m2": 31.9, "resistivity_times_mean_free_path_along_worst_axis_1e-16_ohm_m2": 44.7, "spin_polarisation_of_current_percent": 34}, "ground_state": {"method": "r²SCAN", "program": "dft", "energy_above_hull_meV_per_atom": 37, "magnetic_order": "ferromagnetic", "kind_of_order_is_decided_in_this_method": false}, "notes_on_the_results": {"notes": ["The plasma frequency is 1.95 eV in the ab plane and 2.40 along c, with a root mean square of 2.11.", "The resistivity times λ is 44.7 × 10⁻¹⁶ Ω m² in the ab plane and 31.9 along c, with a harmonic mean of 39.4.", "The mean plasma frequency is 1.73 eV for the majority spin and 1.21 eV for the minority spin, which add in squares. In these sums the two spins have 0.41 and 0.30 states per eV and atom, with root-mean-square velocities of 3.47 and 2.86 × 10⁵ m/s. With one relaxation time, the current's spin polarisation is 34%, in favour of the majority spin.", "The remaining notes are on the crystal's structure and ground state.", "The magnetic order is undecided, since no order with opposed spins was tried. DFT often gives a metal weak moments that the real one lacks, so this one's may not be real."]}, "run_times": {"this_property": ["r²SCAN single point with band energies, 30 runs (13 atoms, 196 k-points, spin-polarised): from 48 s (bands at 19 k-points) to 3.0 min (bands at 320 k-points) on 16 vCPUs, summing to 69 min.", "BoltzTraP2, band interpolation and Boltzmann transport, 6 runs (13 atoms): from 3 s (13 bands, 19 irreducible k-points) to 34 s (14 bands, 2,255 irreducible k-points) on 4 vCPUs (AMD EPYC), summing to 59 s.", "BoltzTraP2, band interpolation and Boltzmann transport (13 atoms, 14 bands, 6,644 irreducible k-points): 3.0 min on 32 vCPUs (Intel Xeon).", "Together these used 20 vCPU-hours."]}}